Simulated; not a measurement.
{"formula": "La6Pd2Au", "space_group": "Immm", "property": "plasma frequency and Fermi velocity", "method": {"name": "r²SCAN", "program": "The DFT code and BoltzTraP2 26.3.1", "known_error": "In our tests on 28 metals, its plasma frequencies missed the measured ones by 13% in the median and were mostly too high, most of all in the magnets Fe and FeSn, at 1.7 and 2.6 times the measured."}, "notes": ["BoltzTraP2 interpolated the bands from 1245 irreducible k-points. The sums over the Fermi surface are at 300 K, without spin–orbit coupling. The plasma frequency is Drude's, unscreened. All electrons are taken to have one mean free path λ, which isn't calculated. Correlations that make electrons heavier are left out."], "values": {"plasma_frequency_eV": 1.71, "rms_fermi_velocity_1e5_m_per_s": 1.89, "resistivity_times_mean_free_path_1e-16_ohm_m2": 34.7, "lowest_plasma_frequency_eV": 1.67, "highest_plasma_frequency_eV": 1.78, "resistivity_times_mean_free_path_along_best_axis_1e-16_ohm_m2": 31.6, "resistivity_times_mean_free_path_along_worst_axis_1e-16_ohm_m2": 36.6}, "structure": {"cell": {"a": 9.784, "b": 10.404, "c": 10.602}, "sites": [["La", "8l", 0, 0.3134, 0.2387], ["La", "8m", 0.1988, 0, 0.1668], ["La", "8n", 0.2835, 0.3278, 0], ["Pd", "4g", 0, 0.1553, 0], ["Pd", "4i", 0, 0, 0.3658], ["Au", "2b", 0, 0.5, 0.5], ["Au", "2d", 0.5, 0, 0.5]], "relaxed_in": "r²SCAN", "starting_structure": "a calculated one from the Alexandria database"}, "ground_state": {"method": "r²SCAN", "program": "dft", "energy_above_hull_meV_per_atom": 45, "magnetic_order": "none"}, "notes_on_the_results": {"notes": ["The plasma frequency is 1.78 eV along c, 1.67 along a and 1.67 along b, with a root mean square of 1.71. On their own k-mesh, these sums have 0.94 states per eV and atom at the Fermi level.", "The resistivity times λ is 31.6 × 10⁻¹⁶ Ω m² along c, 36.4 along b and 36.6 along a, with a harmonic mean of 34.7."]}, "run_times": {"this_property": ["r²SCAN single point with band energies, 10 runs (18 atoms, 96 k-points): from 49 s (bands at 38 k-points) to 4.0 min (bands at 320 k-points) on 16 vCPUs (Intel Xeon), summing to 26 min.", "BoltzTraP2, band interpolation and Boltzmann transport, 5 runs (18 atoms, 12 bands): from 3 s (38 irreducible k-points) to 10 s (1,245 irreducible k-points) on 4 vCPUs (Intel Xeon), summing to 23 s.", "Together these used 7.0 vCPU-hours."]}}